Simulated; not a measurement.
{"formula": "Ba3As2O", "space_group": "Pbam", "property": "relaxed structure and formation energy", "method": {"name": "r²SCAN+rVV10", "program": "dft", "known_error": "On compounds with a large volume per atom in our tests, it missed measured formation enthalpies by 0.06 eV per atom and volumes by 1.7% on average. Its competing phases and elements may have used any of our builds. Put on one zero, their energies agreed within 0.13 meV per atom in nine of ten, but about one magnetic run in fifty ended in another state."}, "notes": ["A learned potential took the relaxation's first steps, and DFT finished it. No distortion of lower symmetry was looked for, except any that an order of spins or orbitals brings, so the crystal may be unstable against one.", "The hull is built from a list of measured and predicted phases of these elements, in the same method. Most of those were relaxed by a learned potential and then loosely by DFT, which in a few left the potential's cell as it was.", "A label such as Ba1 counts that element's sites, in the structure's order.", "The formation energy is relative to bcc Ba, grey As and O₂ molecules.", "Our list of phases has no other structure of this formula, so none was compared."], "caution": "Some of these results are doubtful; see the notes after them.", "values": {"formation_energy_eV_per_atom": -1.846, "energy_above_hull_meV_per_atom": 0, "cohesive_energy_eV_per_atom": 4.45, "band_gap_eV": 0.69, "gap_is_direct": false, "least_direct_gap_eV": 0.78, "density_g_per_cm3": 5.59, "volume_Å3_per_atom": 28.63, "magnetic_order": "none", "dimensions_of_bonding": 3, "is_polar": false, "nearest_neighbours_Å": {"As–As": 2.48, "Ba–O": 2.55}, "neighbours": {"Ba1": "2 O at 2.58 and 3.56 Å and 6 As (2 at 3.47, 2 at 3.48 and 2 at 3.60 Å)", "Ba2": "2 O at 2.59 and 3.55 Å and 6 As (2 at 3.43, 2 at 3.55 and 2 at 3.56 Å)", "Ba3": "2 O at 2.55 Å (158° apart) and 4 As at 3.28 to 3.51 Å [BaO₂As₄ octahedron, angles 79 to 101°]", "As1": "1 As at 2.48 Å and 8 Ba at 3.36 to 3.60 Å", "As2": "1 As at 2.48 Å and 8 Ba at 3.28 to 3.55 Å", "O": "6 Ba (4 at 2.55 to 2.59 and 2 at 3.55 to 3.56 Å)"}, "shortest_distances_of_other_pairs_Å": {"Ba–Ba": 3.83}, "lowest_mixture_of_other_formulas": [{"formula": "Ba5As4", "space_group": "Cmce", "share_of_atoms": 0.375, "formation_energy_eV_per_atom": -1.375, "structure_is_by_analogy": true}, {"formula": "BaO", "space_group": "Fm-3m", "share_of_atoms": 0.333, "formation_energy_eV_per_atom": -2.831, "structure_is_from": "the Materials Project"}, {"formula": "Ba3As4", "space_group": "Fdd2", "share_of_atoms": 0.292, "formation_energy_eV_per_atom": -1.213, "structure_is_by_analogy": true}], "energy_above_that_mixture_meV_per_atom": -33}, "structure": {"cell": {"a": 11.675, "b": 11.767, "c": 5.001}, "sites": [["Ba", "4g", 0.0178, 0.1754, 0], ["Ba", "4g", 0.1798, 0.5063, 0], ["Ba", "4h", 0.2415, 0.7453, 0.5], ["As", "4h", 0.0131, 0.3953, 0.5], ["As", "4h", 0.1054, 0.9887, 0.5], ["O", "4g", 0.2359, 0.2099, 0]], "relaxed_in": "r²SCAN+rVV10", "before_relaxation": {"source": "a guess, made by putting other elements into another crystal's structure, and relaxing or resizing it with learned potentials", "space_group": "Pbam", "cell": {"a": 11.814, "b": 12.053, "c": 4.967}, "sites": [["Ba", "4g", 0.0218, 0.1731, 0], ["Ba", "4g", 0.1782, 0.5129, 0], ["Ba", "4h", 0.2425, 0.7513, 0.5], ["As", "4h", 0.0072, 0.3967, 0.5], ["As", "4h", 0.1038, 0.9866, 0.5], ["O", "4g", 0.2336, 0.2054, 0]]}}, "notes_on_the_results": {"notes": ["With a gap as narrow as this crystal's, r²SCAN+rVV10 can put the wrong valley lowest, as it does in Ge.", "Through their 6 As and 2 O, Ba1 and Ba2 each share faces with 11 Ba, edges with 2 Ba, and corners with 14 Ba. Through its 4 As and 2 O, Ba3 shares faces with 8 Ba, and corners with 14 Ba (Ba–O/As–Ba 119 to 158°).", "The relaxed crystal is itself among the listed phases, one built by analogy with a form of Ba₃Sb₂O.", "No moments survive from a start with parallel spins.", "The band gap is indirect, from Γ to a point near k = (0.25, 0.44, 0). At their nearest, the two edges' k-points lie 0.27 Å⁻¹ apart. The least direct gap lies at Γ. Here k is in the reciprocal axes of the conventional cell.", "At its size, the gap in r²SCAN+rVV10 is typically 20 to 40% too narrow, by our tests, and can be under half the real one."]}, "run_times": {"relaxation_and_ground_state": ["The learned potential PET-MAD, first guess at the structure, which DFT may not use (24 atoms): 13 s on 4 vCPUs (Intel Xeon).", "r²SCAN+rVV10 single point (24 atoms, 12 k-points, spin-polarised): 44 s on 4 vCPUs (AMD EPYC).", "r²SCAN+rVV10 single point (24 atoms, 72 k-points): 15 s on 16 vCPUs (AMD EPYC).", "r²SCAN+rVV10 relaxation (24 atoms, 36 k-points, 7 steps): 25 s on 16 vCPUs (AMD EPYC).", "r²SCAN+rVV10 single point with band energies, 3 runs (24 atoms, 32 k-points): from 18 s (bands at 20 k-points) to 39 s (bands at 65 k-points) on 16 vCPUs (AMD EPYC), summing to 81 s.", "Together these used 36 vCPU-minutes."]}}